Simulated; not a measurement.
{"formula": "Na3CmI6", "space_group": "C2", "property": "refractive index and optical absorption", "method": {"name": "r²SCAN+rVV10 by independent particles, moved to HSE06's gap, without excitons, local fields, phonons or spin–orbit coupling", "program": "dft", "known_error": "We have no test on magnets, and in our tests on 54 other crystals with direct gaps over 1.2 eV, it missed the refractive index measured below the gap by 3% on average."}, "notes": ["Spin–orbit coupling, which is left out, narrows the band gap by an estimated 0.50 eV, and may move the onsets by as much.", "The onsets share the error of HSE06's gap. We have no test on such magnets, and in our tests on four magnetic dioxides of actinides HSE06 missed the measured gap by 0.3 eV on average.", "Coordinates of k are in the reciprocal axes of the conventional cell.", "The remaining notes are on the crystal's structure and ground state.", "Nearly all the compounds of Cm from which the hull is built are copies of like elements' compounds, so a missing competing phase is likelier than usual.", "The gap of a halide in r²SCAN+rVV10 is typically 25 to 35% too narrow, by our tests.", "With spin–orbit coupling a gap in r²SCAN+rVV10 is usually too narrow, so it needn't be nearer the real one than the gap without.", "r²SCAN+rVV10 can choose the wrong magnetic order, or give one to a crystal that really has none."], "caution": "The crystal's structure or ground state is in some doubt; see the notes after the results.", "values": {"refractive_index_at_long_wavelengths": 1.89, "electronic_permittivity": 3.57, "refractive_index_at_589_nm": 1.94, "birefringence_at_long_wavelengths": 0.006, "birefringence_at_589_nm": 0.007, "abbe_number": 25, "onset_of_direct_absorption_at_1_per_μm_eV": 4.38, "onset_above_band_gap_eV": 0.29, "onset_of_direct_absorption_at_10_per_μm_eV": 4.58, "direct_absorption_at_589_nm_per_μm": 0, "efficiency_of_an_ideal_solar_cell_0.5_μm_thick_by_direct_absorption_percent": 0.0}, "structure": {"cell": {"a": 7.785, "b": 13.439, "c": 7.72, "beta": 109.96}, "sites": [["Na", "2a", 0, 0, 0], ["Na", "2a", 0, 0.3351, 0], ["Na", "2b", 0, 0.8367, 0.5], ["Cm", "2a", 0, 0.6669, 0], ["I", "4c", 0.2456, 0.8289, 0.2492], ["I", "4c", 0.2417, 0.6678, 0.7549], ["I", "4c", 0.2461, 0.5056, 0.2483]], "relaxed_in": "r²SCAN+rVV10", "starting_structure": "a guess, made by putting other elements into another crystal's structure, with its cell estimated from like compounds, by learned potentials and a fit to DFT's volumes"}, "ground_state": {"method": "r²SCAN+rVV10", "program": "dft", "energy_above_hull_meV_per_atom": 11, "magnetic_order": "ferromagnetic", "kind_of_order_is_decided_in_this_method": false}, "notes_on_the_results": {"notes": ["Every transition is moved up by 1.25 eV, which makes the least direct gap 4.23 eV, as in HSE06. The band gap in HSE06 is 4.09 eV, and without phonons nothing is absorbed between the two.", "The transition across r²SCAN+rVV10's least direct gap, at the zone-boundary point k = (0, 1, 0), is forbidden or nearly so: its Kane energy 2|p|²/m is under 0.01 eV. The first transition at that point whose mean Kane energy is 1 eV or more lies 1.10 eV higher.", "The polarisations' onsets lie close together: their spread, from where one reaches 1 per μm to where all do, is 0.05 eV.", "Up to 11 eV, the mean ε₂, smoothed by 0.1 eV, has peaks of 0.80 at 4.6 eV, 3.0 at 5.7 eV, 4.2 at 6.7 eV and 6.5 at 8.5 eV.", "In a magnet one shift for all transitions is crude, and those within an ion's own shell, which colour many such crystals, are missing. If p, d or f levels of Cm and I form a band edge, spin–orbit coupling mixes them, which can brighten a weak or forbidden transition, though not one that parity forbids. r²SCAN+rVV10 misplaces the f levels of Cm, so the transitions from or to them are unreliable.", "The remaining notes are on the crystal's structure and ground state.", "The magnetic order is undecided, since the lowest states are too close to rank with confidence. The spins lie 7.7 Å or more apart and hardly couple, so they would be paramagnetic at all but the lowest temperatures.", "The gap depends on the order: in r²SCAN+rVV10 and on the same k-points, another state, with opposed spins and no net moment, has a gap that is 0.10 eV wider."]}, "run_times": {"this_property": ["HSE06 single point with band energies (10 atoms, 3×3×3 k-mesh, bands at 6 k-points, spin-polarised): 3.2 min on 16 vCPUs (AMD EPYC).", "r²SCAN+rVV10 single point with independent-particle optics, 2 runs (10 atoms, 150 k-points, spin-polarised): 2.7 min (1 k-point for the optics, 38 empty bands) and 16 min (76 empty bands, k·p interpolation between the k-points) on 16 vCPUs (Intel Xeon).", "Together these used 5.9 vCPU-hours."]}}